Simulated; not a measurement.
{"series": "Capture at the (-1/-2) level of v_Ge in SiGe, ordered as zinc blende (the real alloy is random), alone and with a neighbouring defect", "what_changes": "the neighbour", "about": "These values are gathered from the members' own records, and the series may have further members that aren't given here. A pair of members is compared in the methods that have both. The methods disagree on it if two put it in opposite orders, each by more than any stated margin, and it's otherwise too close to tell if one is within that margin. Signs are counted likewise. A percentage is null where the mean size is within the margin. Agreement between methods doesn't show that they're right.", "quantities": [{"quantity": "the level above the valence band, in eV", "methods_and_checks": ["DFT, in supercells of 120 to 224 sites, with the screened hybrid HSE06, r²SCAN with 1/ε∞ of exact exchange (DD-r²SCAN), the middle-range hybrid HISS and plain r²SCAN. Each has its own band edges and its own curves, along the line between the two charges' minima. A small v is a vacancy. HSE06's levels passed their lab check, missing 55 measured ones, mostly in Si, Ge and GaN, by 0.13 eV on average (10% of the gap), while HISS's and r²SCAN's failed it. HSE06's differences within a host missed by 0.14 eV, nearly their own mean size, its only three in oxides were about 0.4 eV too shallow, and no gate oxide or silicon nitride was checked."], "members": [{"member": "v_Ge", "note": "Its own record has further notes. The search for starts, in HSE06 or r²SCAN, met a state well under its own lowest v_Ge(-1), at this charge or another, in which the host had rearranged further or another defect had formed. That state wasn't taken as a start. The search for starts, in HSE06 or r²SCAN, met a state well under its own lowest v_Ge(-2), at this charge or another, in which the host had rearranged further or another defect had formed. That state wasn't taken as a start."}, {"member": "v_Ge–v_Ge", "note": "Its own record has further notes. The search for starts, in HSE06 or r²SCAN, met a state well under its own lowest v_Ge–v_Ge(-1), at this charge or another, in which the host had rearranged further or another defect had formed. That state wasn't taken as a start. The search for starts, in HSE06 or r²SCAN, met a state well under its own lowest v_Ge–v_Ge(-2), at this charge or another, in which the host had rearranged further or another defect had formed. That state wasn't taken as a start.", "DD-r²SCAN": 0.64, "HISS": 0.87}, {"member": "v_Ge–v_Si", "note": "Its own record has further notes.", "r²SCAN": 0.48}, {"member": "v_Ge–H_i", "note": "Its own record has further notes. The search for starts, in HSE06 or r²SCAN, met a state well under its own lowest v_Ge–H_i(-1), at this charge or another, in which the host had rearranged further or another defect had formed. That state wasn't taken as a start. The search for starts, in HSE06 or r²SCAN, met a state well under its own lowest v_Ge–H_i(-2), at this charge or another, in which the host had rearranged further or another defect had formed. That state wasn't taken as a start.", "DD-r²SCAN": 0.93, "HISS": 1.11}, {"member": "B_Ge–v_Ge", "note": "Its own record has further notes. The search for starts, in HSE06 or r²SCAN, met a state well under its own lowest B_Ge–v_Ge(-1), at this charge or another, in which the host had rearranged further or another defect had formed. That state wasn't taken as a start. The search for starts, in HSE06 or r²SCAN, met a state well under its own lowest B_Ge–v_Ge(-2), at this charge or another, in which the host had rearranged further or another defect had formed. That state wasn't taken as a start.", "DD-r²SCAN": 0.59, "r²SCAN": 0.44}, {"member": "B_Si–v_Ge", "note": "Its own record has further notes. The search for starts, in HSE06 or r²SCAN, met a state well under its own lowest B_Si–v_Ge(-1), at this charge or another, in which the host had rearranged further or another defect had formed. That state wasn't taken as a start. The search for starts, in HSE06 or r²SCAN, met a state well under its own lowest B_Si–v_Ge(-2), at this charge or another, in which the host had rearranged further or another defect had formed. That state wasn't taken as a start.", "DD-r²SCAN": 0.93, "HISS": 1.12, "r²SCAN": 0.77}, {"member": "C_Si–v_Ge", "note": "Its own record has further notes. The search for starts, in HSE06 or r²SCAN, met a state well under its own lowest C_Si–v_Ge(-1), at this charge or another, in which the host had rearranged further or another defect had formed. That state wasn't taken as a start. The search for starts, in HSE06 or r²SCAN, met a state well under its own lowest C_Si–v_Ge(-2), at this charge or another, in which the host had rearranged further or another defect had formed. That state wasn't taken as a start.", "DD-r²SCAN": 0.88, "HISS": 1.15, "r²SCAN": 0.67}, {"member": "v_Ge–O_i", "note": "Its own record has further notes."}, {"member": "v_Ge–F_i", "note": "Its own record has further notes. It's outside the gap in r²SCAN."}, {"member": "P_Si–v_Ge", "note": "Its own record has further notes. It's outside the gap in r²SCAN. The search for starts, in HSE06 or r²SCAN, met a state well under its own lowest P_Si–v_Ge(-1), at this charge or another, in which the host had rearranged further or another defect had formed. That state wasn't taken as a start. The search for starts, in HSE06 or r²SCAN, met a state well under its own lowest P_Si–v_Ge(-2), at this charge or another, in which the host had rearranged further or another defect had formed. That state wasn't taken as a start.", "DD-r²SCAN": 1.0}, {"member": "Sn_Ge–v_Ge", "note": "Its own record has further notes. The search for starts, in HSE06 or r²SCAN, met a state well under its own lowest Sn_Ge–v_Ge(-1), at this charge or another, in which the host had rearranged further or another defect had formed. That state wasn't taken as a start. The search for starts, in HSE06 or r²SCAN, met a state well under its own lowest Sn_Ge–v_Ge(-2), at this charge or another, in which the host had rearranged further or another defect had formed. That state wasn't taken as a start.", "DD-r²SCAN": 0.95, "HISS": 1.23, "r²SCAN": 0.77}]}, {"quantity": "the mean of the two charges' relaxation energies, in eV", "methods_and_checks": ["DFT, in supercells of 120 to 224 sites, with the screened hybrid HSE06, r²SCAN with 1/ε∞ of exact exchange (DD-r²SCAN), the middle-range hybrid HISS and plain r²SCAN. Each has its own band edges and its own curves, along the line between the two charges' minima. A small v is a vacancy. These missed their lab check: 20 in HSE06, mostly in GaN, were too large by 0.17 eV on average (53% of their mean), as an offset and not a factor, though changes within a host were good to 28%."], "members": [{"member": "v_Ge", "note": "Its own record has further notes. ", "HISS": 0.22, "r²SCAN": 0.11}, {"member": "v_Ge–v_Ge", "note": "Its own record has further notes.", "DD-r²SCAN": 0.18, "HISS": 0.26, "r²SCAN": 0.12}, {"member": "v_Ge–v_Si", "note": "Its own record has further notes.", "DD-r²SCAN": 0.07}, {"member": "v_Ge–H_i", "note": "Its own record has further notes.", "HISS": 0.23}, {"member": "B_Ge–v_Ge", "note": "Its own record has further notes.", "HISS": 0.21, "r²SCAN": 0.12}, {"member": "B_Si–v_Ge", "note": "Its own record has further notes.", "DD-r²SCAN": 0.18, "HISS": 0.22}, {"member": "C_Si–v_Ge", "note": "Its own record has further notes.", "HISS": 0.18, "r²SCAN": 0.12}, {"member": "v_Ge–O_i", "note": "Its own record has further notes."}, {"member": "v_Ge–F_i", "note": "Its own record has further notes. r²SCAN's rests on an extended curve."}, {"member": "P_Si–v_Ge", "note": "Its own record has further notes.", "r²SCAN": 0.11}, {"member": "Sn_Ge–v_Ge", "note": "Its own record has further notes."}]}, {"quantity": "the classical barrier to capturing an electron, in eV, where the level is in the gap and the curves give one under 2.5", "methods_and_checks": ["DFT, in supercells of 120 to 224 sites, with the screened hybrid HSE06, r²SCAN with 1/ε∞ of exact exchange (DD-r²SCAN), the middle-range hybrid HISS and plain r²SCAN. Each has its own band edges and its own curves, along the line between the two charges' minima. A small v is a vacancy. These missed their lab check: half of 16 in HSE06 were 0.12 to 2.3 eV where the measured activation energy is under 0.09, so a high one doesn't show that the real capture is slow."], "members": [{"member": "v_Ge", "note": "Its own record has further notes. ", "DD-r²SCAN": 0.04, "r²SCAN": 0.0}, {"member": "v_Ge–v_Ge", "note": "Its own record has further notes. HSE06's, DD-r²SCAN's, HISS's and r²SCAN's rest on an extended curve.", "DD-r²SCAN": 0.04}, {"member": "v_Ge–v_Si", "note": "Its own record has further notes. HSE06's, DD-r²SCAN's, HISS's and r²SCAN's rest on an extended curve."}, {"member": "v_Ge–H_i", "note": "Its own record has further notes.", "DD-r²SCAN": 0.0, "HISS": 0.0}, {"member": "B_Ge–v_Ge", "note": "Its own record has further notes. HSE06's is not found, as the level stops moving."}, {"member": "B_Si–v_Ge", "note": "Its own record has further notes.", "DD-r²SCAN": 0.0, "HISS": 0.0}, {"member": "C_Si–v_Ge", "note": "Its own record has further notes.", "HISS": 0.0, "r²SCAN": 0.0}, {"member": "v_Ge–O_i", "note": "Its own record has further notes.", "r²SCAN": 0.0}, {"member": "v_Ge–F_i", "note": "Its own record has further notes."}, {"member": "P_Si–v_Ge", "note": "Its own record has further notes.", "DD-r²SCAN": 0.0}, {"member": "Sn_Ge–v_Ge", "note": "Its own record has further notes.", "DD-r²SCAN": 0.0}]}, {"quantity": "the classical barrier to capturing a hole, in eV, where the level is in the gap and the curves give one under 2.5", "methods_and_checks": ["DFT, in supercells of 120 to 224 sites, with the screened hybrid HSE06, r²SCAN with 1/ε∞ of exact exchange (DD-r²SCAN), the middle-range hybrid HISS and plain r²SCAN. Each has its own band edges and its own curves, along the line between the two charges' minima. A small v is a vacancy. These missed their lab check: half of 16 in HSE06 were 0.12 to 2.3 eV where the measured activation energy is under 0.09, so a high one doesn't show that the real capture is slow."], "members": [{"member": "v_Ge", "note": "Its own record has further notes. HSE06's, DD-r²SCAN's, HISS's and r²SCAN's rest on an extended curve."}, {"member": "v_Ge–v_Ge", "note": "Its own record has further notes. HSE06's is not found, as the level stops moving. In HSE06 the carrier moves to other atoms on the way to the valence band, and the curves follow it."}, {"member": "v_Ge–v_Si", "note": "Its own record has further notes. HSE06's is not found, as the level stops moving."}, {"member": "v_Ge–H_i", "note": "Its own record has further notes. HSE06's, DD-r²SCAN's and r²SCAN's rest on an extended curve."}, {"member": "B_Ge–v_Ge", "note": "Its own record has further notes. HSE06's is not found, as the level stops moving."}, {"member": "B_Si–v_Ge", "note": "Its own record has further notes. HSE06's is not found, as the level stops moving."}, {"member": "C_Si–v_Ge", "note": "Its own record has further notes. HSE06's, DD-r²SCAN's, HISS's and r²SCAN's rest on an extended curve."}, {"member": "v_Ge–O_i", "note": "Its own record has further notes. HSE06's is 0.8 to 1.3, by where the extension begins. HISS's rests on an extended curve."}, {"member": "v_Ge–F_i", "note": "Its own record has further notes. HSE06's rests on an extended curve."}, {"member": "P_Si–v_Ge", "note": "Its own record has further notes. HSE06's rests on an extended curve."}, {"member": "Sn_Ge–v_Ge", "note": "Its own record has further notes. HSE06's and DD-r²SCAN's rest on an extended curve."}]}]}